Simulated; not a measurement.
{"formula": "Ba2AlF7", "space_group": "C2/c", "property": "large polarons", "method": {"name": "r²SCAN, by Fröhlich's model and Feynman's solution of it, from the band masses, the Born charges and the vibrations at Γ", "program": "dft", "known_error": "In our tests on six simple semiconductors and halides, the electrons' coupling lay within 20% of the value that follows from measurements in five (listed by Devreese, arXiv:cond-mat/0004497) and was half of it in CuCl (whose measured phonon we took from memory), and holes, edges of d or f bands and compounds of Pb, Bi or Po weren't tested."}, "notes": ["Masses are in electron masses, at the polar phonons' energy from each band edge, and α is the Fröhlich coupling. The model leaves out short-range forces, which can trap a carrier whatever its α.", "Here k is in the reciprocal vectors of the cell that is given.", "The remaining notes are on the crystal's structure and ground state.", "The gap of a halide in r²SCAN is typically 25 to 35% too narrow, by our tests."], "values": {"electron_frohlich_coupling": 4.86, "electron_polaron_binding_meV": 198, "electron_polaron_mass_m_e": 2.0, "hole_frohlich_coupling": null, "hole_polaron_binding_meV": null, "hole_polaron_mass_m_e": null, "mean_longitudinal_polar_phonon_meV": 38}, "structure": {"cell": {"a": 12.154, "b": 8.243, "c": 8.704, "beta": 132.98}, "sites": [["Ba", "8f", 0.1564, 0.1582, 0.218], ["Al", "4e", 0, 0.5865, 0.25], ["F", "4e", 0, 0.375, 0.25], ["F", "8f", 0.0951, 0.2929, 0.7113], ["F", "8f", 0.138, 0.0854, 0.4995], ["F", "8f", 0.1529, 0.4209, 0.028]], "relaxed_in": "r²SCAN", "starting_structure": "a calculated one from the Alexandria database"}, "ground_state": {"method": "r²SCAN", "program": "dft", "energy_above_hull_meV_per_atom": 78, "magnetic_order": "none"}, "notes_on_the_results": {"notes": ["ε∞ is 2.21 and ε₀ is 8.88, and 1/ε∞ − 1/ε₀, as a mean over directions, is 0.338. The longitudinal polar modes that screen most lie between 20 and 92 meV. One mean stands for them only roughly.", "Electrons, at Γ: the conductivity mass is 0.53, and α uses ⟨√m⟩² = 0.53. Summed over the polar modes, α is 4.86, and with a mean phonon of 38 meV the length √(ħ/2mω) is 13.8 Å. The polaron is bound by 198 meV, and its mass is 2.0.", "Holes, at Γ: the conductivity mass is 6.7, and α uses ⟨√m⟩² = 13. Summed over the polar modes, α is 24.12, and with a mean phonon of 38 meV the length √(ħ/2mω) is 2.8 Å. The polaron is bound by 2440 meV, and its mass is 50000. By direction and band, the masses run from about 6.3 to 29 or more, so one mass stands for them only roughly. The polaron's binding and mass are unsure, since so strongly coupled a carrier may well trap itself and hop, which a large polaron's model doesn't describe. None of these numbers for the holes counts as a value, since in some directions their band turns back short of the energy at which its mass is fitted, which can make the conductivity mass several times too light, and since in r²SCAN another valley at the zone-boundary point k = (1, 0, 0), or a flat stretch of the band, lies within 0.05 eV of their edge, and the model leaves that out."]}, "run_times": {"this_property": ["r²SCAN DFPT Γ-point phonons, permittivity and Born charges with their ground state (20 atoms, 3×3×3 k-mesh, further k-points of its own for the field's response): 40 s on 16 vCPUs (Intel Xeon).", "r²SCAN single point with band energies (20 atoms, 3×3×3 k-mesh, bands at 105 k-points): 8 s on 16 vCPUs (AMD EPYC).", "r²SCAN single point with band energies, 3 runs (20 atoms, 3×3×3 k-mesh, bands at 5 k-points): 10 to 17 s each on 4 vCPUs (Intel Xeon), summing to 40 s.", "Together these used 15 vCPU-minutes."]}}